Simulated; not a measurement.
{"formula": "Ba2SrNbO6", "space_group": "P2_1/c", "property": "magnetic moments under pressure", "method": {"name": "r²SCAN, from cells of slightly less and more volume with the shape and atoms relaxed, at 0 K", "program": "dft", "known_error": "In our tests of r²SCAN on three strongly magnetic metals, the net moment's fall with pressure was within 12% of the measured one in two of them, but three times too small in YFe₂, and in 29 crystals whose d ln m/d ln V was 1 or more, another meta-GGA found no magnetic order in half, and typically differed by a factor of two in the rest."}, "notes": ["The remaining notes are on the crystal's structure and ground state.", "r²SCAN can give a metal moments that are too large, or that the real one lacks, and can choose the wrong order."], "caution": "The crystal's structure or ground state is in some doubt; see the notes after the results.", "structure": {"cell": {"a": 6.128, "b": 6.188, "c": 10.579, "beta": 125.05}, "sites": [["Ba", "4e", 0.2586, 0.0324, 0.7489], ["Sr", "2a", 0, 0, 0], ["Nb", "2d", 0.5, 0, 0.5], ["O", "4e", 0.1991, 0.0246, 0.2776], ["O", "4e", 0.2842, 0.6938, 0.0383], ["O", "4e", 0.3561, 0.2453, 0.0464]], "relaxed_in": "r²SCAN", "starting_structure": "a calculated one from the Alexandria database"}, "values": {"log_moment_slope_with_log_volume": 0.28, "hydrostatic_bulk_modulus_GPa": 102}, "ground_state": {"method": "r²SCAN", "program": "dft", "energy_above_hull_meV_per_atom": 90, "magnetic_order": "ferromagnetic", "kind_of_order_is_decided_in_this_method": false}, "notes_on_the_results": {"notes": ["With 2% less and more volume (steps of 0.02 in ln V), and the shape and atoms relaxed, in the same magnetic order, the pressure changes by +2.13 and −1.94 GPa, which is a bulk modulus of 102 GPa. Each 1% of volume changes a by 0.22%, b by 0.43% and c by 0.32%, and the angles too.", "The integral of the spin density's size, which is 0.13 μB per atom, changes by −0.57% when squeezed and by +0.57% when stretched, so d ln m/d ln V is 0.28. The net moment doesn't change.", "The remaining notes are on the crystal's structure and ground state.", "The magnetic order is undecided, since the lowest states are too close to rank with confidence.", "The crystal's carriers and moments are those of holes in its anions' p bands. A functional without exact exchange spreads such holes too far, and so can a hybrid on the same symmetric structure. A real crystal would probably trap them, on single anions or in bonds between two, and not be a magnetic metal."]}, "run_times": {"this_property": ["r²SCAN relaxation in a fixed cell, 7 runs (20 atoms, 280 k-points, spin-polarised): from 48 s (1 step) to 2.3 min (4 steps) on 16 vCPUs (Intel Xeon), summing to 11 min."]}}